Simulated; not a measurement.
{"formula": "(NH4)3KCu2Cl8·4H2O", "space_group": "P-4", "property": "magnetic ground state among collinear orders", "method": {"name": "r²SCAN+rVV10", "program": "dft", "known_error": "On insulators without a U in our tests, it told rightly whether a magnet has a net moment or is an antiferromagnet in 124 of 135, missed measured ordered moments by 0.4 μB on average, and gave an order to 9 of 22 that really have none. Its competing phases and elements may have used any of our builds. Put on one zero, their energies agreed within 0.13 meV per atom in nine of ten, but about one magnetic run in fifty ended in another state."}, "notes": ["The moments are spins alone, and a site's is that within a sphere whose radius is about 0.4 of its atom's shortest bond.", "A label such as Cl1 counts that element's sites, in the structure's order.", "Without a U, the gap in r²SCAN+rVV10 of a compound with moments on an open d shell can be several times too narrow."], "caution": "Some of these results are doubtful; see the notes after them.", "structure": {"cell": {"a": 7.455, "c": 7.879}, "sites": [["K", "1a", 0, 0, 0], ["Cu", "2g", 0, 0.5, 0.2475], ["O", "2g", 0, 0.5, 0.0013], ["O", "2g", 0, 0.5, 0.4939], ["N", "1b", 0, 0, 0.5], ["N", "1c", 0.5, 0.5, 0], ["N", "1d", 0.5, 0.5, 0.5], ["H", "4h", 0.0783, 0.0811, 0.5752], ["H", "4h", 0.0752, 0.4244, 0.5664], ["H", "4h", 0.0762, 0.4252, 0.9289], ["H", "4h", 0.4176, 0.4229, 0.5753], ["H", "4h", 0.4185, 0.4221, 0.9248], ["Cl", "4h", 0.212, 0.2816, 0.2462], ["Cl", "4h", 0.2234, 0.2755, 0.7498]], "relaxed_in": "r²SCAN+rVV10", "starting_structure": "a calculated one from the Materials Project"}, "values": {"magnetic_order": "ferromagnetic", "kind_of_order_is_decided_in_this_method": true, "net_moment_μB_per_formula_unit": 2.0, "magnetisation_T": 0.053, "site_moments_μB": {"Cu": 0.67, "Cl1": 0.08}, "list_of_orders": [{"order": "parallel spins", "energy_meV_per_magnetic_atom": 0}, {"order": "spins opposed in none of the Cu–Cu pairs at 6.56 Å, all at 6.61 Å and none at 7.46 Å", "energy_meV_per_magnetic_atom": 0.6}, {"order": "spins opposed in all of the Cu–Cu pairs at 6.56 Å, none at 6.61 Å and none at 7.46 Å", "energy_meV_per_magnetic_atom": 0.6}, {"order": "spins opposed in half of the Cu–Cu pairs at 6.56 Å, half at 6.61 Å and half at 7.46 Å", "energy_meV_per_magnetic_atom": 0.7}]}, "ground_state": {"method": "r²SCAN+rVV10", "program": "dft", "energy_above_hull_meV_per_atom": 0}, "notes_on_the_results": {"notes": ["By their coarse meshes of k-points, the list's energies can be several meV off.", "The lowest orders that were compared lie within 1 meV per magnetic atom of each other, so in this method the crystal would order only below about 10 K, if at all, unless other pairs of spins couple more strongly.", "This is the lowest state found from eight collinear starts. The list's distances and energies, per Cu, are from rougher runs with fewer k-points, on the structure relaxed from parallel spins. With the full k-points, and relaxed only where that promised a gain, the best other state of short period (spins opposed in half of the pairs at 6.56 Å, half at 6.61 Å and half at 7.46 Å) lies 0.7 meV per Cu higher. An order that turns over less often, as with two layers up and two down, or unevenly, as with one spin in four, lies closer to parallel spins, at +0.6 meV per Cu with the full k-points, but isn't counted as the best other state. The list leaves out further states, from +0.8 up."]}}